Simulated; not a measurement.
{"formula": "Sr10Al2ClF25", "space_group": "Fd-3m", "property": "orbital make-up of the electronic states", "method": {"name": "r²SCAN, with Löwdin's projections of the states", "program": "our DFT code", "known_error": "In our tests on 61 crystals, our DFT code and VASP agreed within 0.05 eV on a centre and 1 point on a share nine times in ten, but another choice of orbitals often changes a share by 10 to 60% of itself, and typically moves a centre by 0.1 eV, or by 0.3 for an early metal's d and 0.7 for a metal's p."}, "notes": ["Our DFT code projects the states on free atoms' orbitals, made orthogonal by Löwdin's method, and our own script averages over energy, so counts and shares are approximate.", "A shell's centre is the mean energy of the middle 80% of its filled states, over all its element's atoms, and its marks are the means around their 10% and 90% points. Its count includes its share of the bonds, so a formally empty shell has one too.", "What a shell has below the lowest energy that is counted, as in the 2s bands of N, O and F, is left out, so its count can be short.", "Energies are from the valence-band top, and states are counted down to −12 eV. A shell may have gaps between its marks, so its centre is a mean and needn't be a level. Weight in a distant band can pull a mark far out, and the centre too.", "The shares of the highest filled and the lowest empty state are means over any states that are degenerate with them. Those within 0.3 eV can differ, since a flatter band nearby can outweigh that state.", "The empty d shell of Sr is projected on for the shares, and not for the counts.", "The d shell of Sr is wide enough to take in part of the neighbours' states, so its weight in the filled states can be too high.", "The remaining notes are on the crystal's structure and ground state.", "The gap of a halide in r²SCAN is typically 25 to 35% too narrow, by our tests."], "caution": "Some of these results are doubtful; see the notes after them.", "values": {"filled_shells": {"Al 3p": {"electrons_per_atom": 0.5, "centre_eV": -3.98, "lower_mark_eV": -4.5, "upper_mark_eV": -2.8}, "Cl 3p": {"electrons_per_atom": 5.8, "centre_eV": -0.1, "lower_mark_eV": -1.2, "upper_mark_eV": 0.0}, "F 2p": {"electrons_per_atom": 5.8, "centre_eV": -1.93, "lower_mark_eV": -3.8, "upper_mark_eV": -0.9}}, "shares_within_0.3_eV_of_the_valence_band_top_percent": {"Cl 3p": 78, "F 2p": 16, "Sr 4d": 4, "the rest": 2}, "shares_within_0.3_eV_of_the_conduction_band_bottom_percent": {"Sr 4d": 2, "F 2p": 1, "the rest": 97}, "shares_of_the_highest_filled_state_percent": {"Cl 3p": 77, "F 2p": 17, "Sr 4d": 4, "the rest": 1}, "shares_of_the_lowest_empty_state_percent": {"Sr 4d": 1, "the rest": 99}}, "structure": {"origin_choice": 2, "cell": {"a": 16.38}, "sites": [["Sr", "32e", 0.2104, 0.2104, 0.2104], ["Sr", "48f", 0.4303, 0.125, 0.125], ["Al", "16c", 0, 0, 0], ["Cl", "8b", 0.375, 0.375, 0.375], ["F", "8a", 0.125, 0.125, 0.125], ["F", "96g", 0.0219, 0.0219, 0.3573], ["F", "96g", 0.0723, 0.0723, 0.9625]], "relaxed_in": "r²SCAN", "starting_structure": "a measured one from the Crystallography Open Database"}, "ground_state": {"method": "r²SCAN", "program": "our DFT code", "energy_above_hull_meV_per_atom": 0, "magnetic_order": "none"}, "notes_on_the_results": {"notes": ["The rest of the states lies in shells that aren't named, such as most elements' outer s, or in no orbital, as between the atoms. At the conduction-band bottom it is so large that the named shells are a poor description. Most metals' empty p shells aren't projected on, so their neighbours' counts and shares take in part of that weight."]}, "run_times": {"this_property": ["Our DFT code, r²SCAN single point with density of states, 2 runs (76 atoms, 3×3×3 k-mesh, 6×6×6 k-mesh for the density of states): 2.4 to 3.1 min each on 16 vCPUs (Intel Xeon).", "Of these, the runs added for the analysis of the shells (methods run: r²SCAN) used 38 vCPU-minutes.", "Of these, the runs added for the analysis of the band edges (methods run: r²SCAN) used 50 vCPU-minutes.", "A calculation may also rest on runs that weren't added for it."]}}